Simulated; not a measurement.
{"material": "amorphous Si₈₂Zr₁₈ oxynitride with 67% N", "family": "silicate glasses and oxynitrides", "design": {"base": "Si", "second": "Zr", "second_percent": 18, "third": null, "third_percent": 0, "fourth": null, "fourth_percent": 0, "nitrogen": 67}, "nominal_atomic_percent": {"N": 40.18, "O": 19.79, "Si": 32.82, "Zr": 7.21}, "method": "One cell of this glass, which learned potentials quenched from the melt and DFT then relaxed. One cell's values scatter about the glass's. Springs kept the hot anions from pairing. So fast a quench leaves more disorder than a real glass has, and the composition may really crystallise or unmix. VASP then calculated the cells in r²SCAN+rVV10 at one k-point, without spin. A learned potential proposes how the ions follow a strain or a field, and directions in which it slides are pinned. That can leave one cell's modulus a fifth too high. The moduli are Voigt's averages, an upper bound. Neighbours are counted within 1.32 times the cation's usual distance to its three nearest anions, and their means are over the cations. The mean bond length averages each kind of bond's median. The formation energy is from the elements' crystals and molecules, with no correction. The electrons' responses are plain r²SCAN's. The spectrum is of independent electrons on a finer mesh, with the empty bands raised by HSE06's shift. Tauc's line is fitted where α is 30,000 to 200,000 per cm, and no gap is given where it ends well below the cells' lowest transitions. The index is at 633 nm, from ε∞ in a finite field, with that spectrum's dispersion.", "check_against_measurements": {"summary": "Against measurements on dense films and bulk glasses of oxides and oxynitrides, this method's mean error, and its root-mean-square error in a change, were: density 1% low and 5% (45 cases); Young's modulus 18% low and 21% (29 cases); index 1% high and 3% (34 cases); dielectric constant κ 3% low and 37% (76 cases); Tauc gap 13% low and 23% (31 cases, and 1 with no value). Over amorphous materials of all sorts, they were 1% high and 2% for 50 bond lengths, and 1% high and 13% for 53 coordination numbers. No formation energy or thermal conductivity was compared.", "properties": {"density": {"bar": "met", "least_change_taken_as_resolved": "12%"}, "Young's modulus": {"bar": "missed, with an error in a change of 21% (23% among films), against a bar of 11% and 64% for predicting no change", "least_change_taken_as_resolved": "26%"}, "refractive index": {"bar": "missed, with an error in a change of 4.1% among films, against a bar of 3.5% and 19% for predicting no change", "least_change_taken_as_resolved": "7%"}, "dielectric constant κ": {"bar": "missed, with an error in a change of 37% (45% among films), against a bar of 15% and 90% for predicting no change", "least_change_taken_as_resolved": "45%"}, "Tauc gap": {"bar": "missed, with an error in a change of 23%, against a bar of 9% and 39% for predicting no change", "least_change_taken_as_resolved": "26%"}, "mean bond length": {"bar": "missed, with an error in a change of 2.7% among films, against a bar of 2% and 22% for predicting no change", "least_change_taken_as_resolved": "4%"}, "mean coordination number": {"bar": "missed, with an error in a change of 13% (15% among films), against a bar of 10% and 69% for predicting no change", "least_change_taken_as_resolved": "17%"}}}, "atoms_in_the_cell": {"N": 40, "O": 20, "Si": 33, "Zr": 7}, "density_g_per_cm3": 3.489, "youngs_modulus_gpa": 178.479, "mean_coordination": 4.275, "mean_bond_length_angstrom": 1.807, "formation_energy_ev_per_atom": -1.731, "static_dielectric_constant": 11.246, "refractive_index": 2.065, "tauc_gap_ev": 3.56, "bulk_modulus_gpa": 145.744, "shear_modulus_gpa": 68.863, "electronic_dielectric_constant": 4.107, "hse06_gap_between_levels_at_gamma_ev": 3.604, "failures": [], "structure_from_the_learned_potential": {"cubic_cell_side_angstrom": 10.545, "positions_angstrom": {"N": [[1.103, 2.01, 5.349], [3.21, 9.133, 7.847], [0.376, 6.062, 8.764], [3.922, 4.401, 1.45], [8.6, 2.424, 5.98], [1.494, 10.181, 3.247], [6.94, 0.212, 6.489], [3.887, 2.077, 7.299], [2.47, 6.167, 0.016], [4.967, 1.887, 4.75], [8.822, 8.163, 8.256], [7.73, 5.31, 5.138], [10.314, 3.508, 7.589], [3.559, 1.828, 10.091], [7.902, 2.37, 0.861], [8.559, 1.428, 8.68], [7.956, 7.359, 2.164], [9.536, 3.971, 2.19], [10.173, 6.323, 3.595], [10.167, 6.127, 0.798], [5.243, 6.672, 1.058], [6.06, 3.674, 6.404], [7.507, 5.032, 0.659], [7.229, 3.017, 3.548], [8.912, 10.318, 0.144], [3.208, 7.729, 2.045], [1.723, 9.23, 5.568], [1.337, 0.523, 0.9], [6.596, 0.332, 3.697], [1.247, 0.974, 8.734], [2.435, 4.166, 8.661], [6.099, 1.017, 10.11], [2.774, 2.102, 2.889], [6.809, 6.126, 7.597], [6.901, 8.026, 5.452], [4.928, 4.228, 9.063], [1.637, 4.2, 3.085], [10.208, 4.27, 4.907], [5.974, 8.623, 8.096], [3.281, 4.001, 5.311]], "O": [[2.651, 6.435, 4.194], [9.281, 9.529, 3.821], [0.591, 8.411, 10.131], [5.823, 8.974, 2.147], [7.543, 3.812, 8.718], [0.712, 8.323, 7.636], [4.982, 6.095, 5.52], [9.872, 6.603, 6.285], [4.869, 9.784, 5.719], [4.433, 8.914, 10.31], [9.546, 1.377, 2.916], [1.548, 3.062, 0.499], [7.192, 7.441, 10.127], [5.299, 2.07, 1.824], [0.147, 8.276, 2.09], [9.871, 3.852, 9.891], [3.872, 0.038, 1.559], [9.728, 0.08, 6.773], [4.193, 6.749, 8.679], [2.603, 6.631, 6.628]], "Si": [[4.748, 0.982, 0.512], [6.946, 6.634, 0.952], [10.085, 7.196, 7.746], [6.307, 4.531, 7.916], [6.206, 9.174, 6.542], [8.569, 2.591, 2.424], [2.523, 3.471, 1.795], [3.448, 5.462, 9.301], [6.56, 6.403, 5.872], [9.61, 7.056, 2.144], [8.355, 0.986, 6.96], [3.649, 6.106, 1.361], [3.386, 5.762, 5.418], [9.004, 3.077, 8.645], [10.291, 2.969, 5.951], [1.809, 1.579, 10.249], [3.729, 2.928, 8.753], [7.78, 1.027, 10.312], [2.179, 3.02, 4.271], [7.262, 7.555, 8.547], [9.377, 5.755, 5.042], [9.206, 4.697, 0.699], [5.812, 0.482, 5.194], [0.843, 6.809, 10.288], [0.076, 4.649, 3.291], [4.525, 2.98, 5.969], [4.648, 8.329, 1.297], [0.734, 4.428, 8.635], [2.429, 0.567, 2.229], [5.974, 1.856, 3.309], [4.413, 8.387, 8.779], [7.425, 3.577, 5.222], [2.171, 8.205, 6.86]], "Zr": [[7.306, 8.903, 3.514], [10.121, 9.833, 9.035], [0.209, 10.52, 4.859], [2.494, 0.486, 7.204], [6.065, 3.568, 0.476], [1.76, 8.061, 3.459], [10.183, 10.281, 1.798]]}}, "structure_relaxed_by_dft": {"cubic_cell_side_angstrom": 10.519, "positions_angstrom": {"N": [[1.11, 2.011, 5.332], [3.192, 9.1, 7.83], [0.367, 6.053, 8.756], [3.927, 4.394, 1.405], [8.584, 2.418, 5.957], [1.477, 10.185, 3.25], [6.92, 0.212, 6.471], [3.879, 2.06, 7.258], [2.457, 6.158, 0.032], [4.943, 1.883, 4.719], [8.786, 8.163, 8.227], [7.7, 5.301, 5.106], [10.292, 3.48, 7.588], [3.55, 1.806, 10.047], [7.881, 2.346, 0.863], [8.557, 1.392, 8.666], [7.944, 7.356, 2.169], [9.526, 3.95, 2.192], [10.147, 6.321, 3.602], [10.141, 6.119, 0.81], [5.239, 6.671, 1.1], [6.051, 3.662, 6.385], [7.484, 5.018, 0.677], [7.21, 3.012, 3.526], [8.877, 10.262, 0.152], [3.206, 7.729, 2.055], [1.742, 9.209, 5.535], [1.331, 0.526, 0.881], [6.586, 0.337, 3.685], [1.263, 0.954, 8.679], [2.431, 4.156, 8.636], [6.082, 0.962, 10.062], [2.767, 2.104, 2.867], [6.815, 6.095, 7.587], [6.891, 8.004, 5.446], [4.916, 4.213, 9.024], [1.647, 4.207, 3.057], [10.195, 4.266, 4.904], [5.952, 8.593, 8.077], [3.276, 3.998, 5.3]], "O": [[2.634, 6.411, 4.19], [9.257, 9.487, 3.799], [0.571, 8.413, 10.106], [5.825, 8.994, 2.123], [7.515, 3.764, 8.714], [0.694, 8.314, 7.609], [4.959, 6.098, 5.535], [9.828, 6.569, 6.291], [4.849, 9.76, 5.701], [4.422, 8.891, 10.283], [9.527, 1.355, 2.924], [1.547, 3.059, 0.474], [7.171, 7.416, 10.11], [5.291, 2.05, 1.794], [0.178, 8.257, 2.092], [9.827, 3.847, 9.882], [3.851, 0.023, 1.544], [9.705, 0.081, 6.745], [4.191, 6.723, 8.677], [2.565, 6.601, 6.634]], "Si": [[4.736, 0.958, 0.491], [6.932, 6.628, 0.971], [10.049, 7.181, 7.744], [6.297, 4.506, 7.901], [6.191, 9.149, 6.533], [8.556, 2.574, 2.415], [2.519, 3.466, 1.768], [3.435, 5.44, 9.288], [6.545, 6.384, 5.866], [9.596, 7.054, 2.154], [8.332, 0.989, 6.94], [3.642, 6.111, 1.374], [3.366, 5.748, 5.421], [8.984, 3.048, 8.644], [10.275, 2.964, 5.941], [1.805, 1.565, 10.198], [3.717, 2.909, 8.716], [7.75, 0.998, 10.299], [2.178, 3.02, 4.248], [7.243, 7.534, 8.532], [9.349, 5.741, 5.033], [9.183, 4.69, 0.714], [5.794, 0.486, 5.176], [0.843, 6.809, 10.277], [0.084, 4.647, 3.285], [4.52, 2.975, 5.943], [4.634, 8.338, 1.305], [0.732, 4.42, 8.619], [2.413, 0.568, 2.216], [5.957, 1.852, 3.286], [4.395, 8.362, 8.754], [7.407, 3.569, 5.197], [2.15, 8.188, 6.835]], "Zr": [[7.282, 8.888, 3.513], [10.087, 9.834, 8.985], [0.182, 0.001, 4.823], [2.51, 0.468, 7.15], [6.027, 3.593, 0.482], [1.782, 8.067, 3.482], [10.164, 10.246, 1.769]]}}, "run_times": ["melt and quench on the learned potential PET-MAD-S 1.6 (with VASP's single points, to correct its pressure), 4 runs (100 to 102 atoms): 2,993 to 6,487 s each on 4 vCPUs (AMD EPYC, Intel Xeon).", "r²SCAN+rVV10 relaxation in VASP, 6 runs (100 to 102 atoms): 224 to 587 s each on 16 vCPUs (AMD EPYC).", "r²SCAN response to a field in VASP, 4 runs (100 atoms): 711 to 1,674 s each on 16 vCPUs (AMD EPYC, Intel Xeon).", "r²SCAN+rVV10 force constants in VASP, 4 runs (100 atoms): 328 to 978 s each on 16 vCPUs (AMD EPYC, Intel Xeon).", "r²SCAN+rVV10 elastic constants in VASP, 6 runs (100 to 102 atoms): 533 to 811 s each on 16 vCPUs (AMD EPYC, Intel Xeon).", "HSE06 levels in VASP, 4 runs (100 atoms): 113 to 219 s each on 16 vCPUs (AMD EPYC, Intel Xeon).", "r²SCAN optical spectrum in VASP, 4 runs (100 atoms): 500 to 740 s each on 16 vCPUs (AMD EPYC).", "melt and quench on the learned potential PET-MAD-S 1.6, 2 runs (100 atoms): 6,838 to 6,842 s each on 4 vCPUs (AMD EPYC)."]}